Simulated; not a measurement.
{"formula": "YBrF2", "space_group": "R-3m", "property": "relaxed structure and formation energy", "method": {"name": "r²SCAN+rVV10", "program": "dft", "known_error": "On layered crystals in our tests, it missed measured formation enthalpies by 0.08 eV per atom and volumes by 1.9% on average; but in 131 F-rich crystals, r²SCAN+rVV10, mostly without a U, made every volume smaller than the measured one, by 6% on average. Its competing phases and elements may have used any of our builds. Put on one zero, their energies agreed within 0.13 meV per atom in nine of ten, but about one magnetic run in fifty ended in another state."}, "notes": ["A learned potential took the relaxation's first steps, and DFT finished it. No distortion of lower symmetry was looked for, except any that an order of spins or orbitals brings, so the crystal may be unstable against one.", "The hull is built from a list of measured and predicted phases of these elements, in the same method. Most of those were relaxed by a learned potential and then loosely by DFT, which in a few left the potential's cell as it was.", "In our tests the cohesive energies of 22 transition metals missed by 0.4 eV per atom on average, and a compound carries its elements' errors in proportion.", "A label such as F1 counts that element's sites, in the structure's order.", "The formation energy is relative to hcp Y (ferromagnetic in r²SCAN+rVV10, unlike the real metal; the moments lower that metal by about 40 meV per Y atom), solid Br₂ and F₂ molecules.", "Our list of phases has no other structure of this formula, so none was compared.", "The gap of a halide in r²SCAN+rVV10 is typically 25 to 35% too narrow, by our tests."], "structure": {"cell": {"a": 3.93, "c": 31.276}, "sites": [["Y", "6c", 0, 0, 0.1132], ["Br", "6c", 0, 0, 0.2827], ["F", "6c", 0, 0, 0.1853], ["F", "6c", 0, 0, 0.4513]], "relaxed_in": "r²SCAN+rVV10", "before_relaxation": {"source": "a calculated one, made by putting other elements into a structure from the Materials Project or the Crystallography Open Database and relaxing it with the learned potential PET-OMat", "space_group": "R-3m", "cell": {"a": 3.986, "c": 32.531}, "sites": [["Y", "6c", 0, 0, 0.1146], ["Br", "6c", 0, 0, 0.2791], ["F", "6c", 0, 0, 0.1844], ["F", "6c", 0, 0, 0.4518]]}}, "values": {"formation_energy_eV_per_atom": -3.743, "energy_above_hull_meV_per_atom": 1, "cohesive_energy_eV_per_atom": 5.64, "band_gap_eV": 5.43, "gap_is_direct": true, "least_direct_gap_eV": 5.43, "density_g_per_cm3": 4.93, "volume_Å3_per_atom": 17.43, "magnetic_order": "none", "dimensions_of_bonding": 2, "is_polar": false, "nearest_neighbours_Å": {"Y–F": 2.25, "Y–Br": 3.0}, "neighbours": {"Y": "7 F (1 at 2.25, 3 at 2.27 and 3 at 2.52 Å) and 3 Br at 3.00 Å", "Br": "3 Y at 3.00 Å", "F1": "4 Y (1 at 2.25 and 3 at 2.52 Å)", "F2": "3 Y at 2.27 Å"}, "shortest_distances_of_other_pairs_Å": {"Y–Y": 3.93}, "lowest_mixture_of_other_formulas": [{"formula": "YF3", "space_group": "Pnma", "share_of_atoms": 0.5, "formation_energy_eV_per_atom": -4.542, "structure_is_from": "the Materials Project"}, {"formula": "YBr2F", "space_group": "P6_3/mmc", "share_of_atoms": 0.5, "formation_energy_eV_per_atom": -2.945, "structure_is_from": "our own calculations"}], "energy_above_that_mixture_meV_per_atom": 1}, "notes_on_the_results": {"notes": ["Through its 3 Br and 7 F, Y shares faces with 6 Y, and edges with 3 Y.", "The strongest bonds, judged by their lengths, form layers, and the shortest contact between those is Br–Br at 3.89 Å.", "No moments survive from a start with parallel spins.", "The band gap is direct, at Γ. The valence bands are as high at the zone-boundary point k = (0, 0, 1.5), to within 0.01 eV. Here k is in the reciprocal axes of the conventional cell."]}, "run_times": {"relaxation_and_ground_state": ["The learned potential PET-MAD, first guess at the structure, which DFT may not use (8 atoms): 11 s on 4 vCPUs (Intel Xeon).", "r²SCAN+rVV10 single point (8 atoms, 100 k-points, spin-polarised): 7 s on 4 vCPUs (Intel Xeon).", "r²SCAN+rVV10 relaxation (8 atoms, 100 k-points, 7 steps): 13 s on 4 vCPUs (Intel Xeon).", "r²SCAN+rVV10 relaxation (8 atoms, 338 k-points, 2 steps): 4 s on 16 vCPUs (Intel Xeon).", "r²SCAN+rVV10 single point with band energies, 2 runs (8 atoms, 100 k-points): 5 s (bands at 13 k-points) and 10 s (bands at 59 k-points) on 4 vCPUs (Intel Xeon).", "Together these used 4.1 vCPU-minutes."]}}